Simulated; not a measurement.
{"formula": "Hf6Fe5Cu", "space_group": "Immm", "property": "electric field gradients and quadrupole couplings", "method": {"name": "r²SCAN", "program": "dft", "known_error": "In our tests on 74 crystals, none a known magnet or with a U, 83 quadrupole couplings lay typically 10% from the measured ones, but small ones can be far off, and in four salts with nearly degenerate d orbitals Fe's Mössbauer splittings were mostly 1.6 to 3 times too large."}, "notes": ["The gradients are for atoms at rest. Vzz is the tensor's principal value of largest size. A coupling is the size of eQVzz/h, for the isotope's tabulated quadrupole moment Q (Stone, IAEA, INDC(NDS)-0833, 2021). A site's number counts its element's sites in the structure's order.", "Spin–orbit coupling is left out, which can move the gradients at and beside Hf. In our tests it moved some heavy elements' by next to nothing, and Bi's in Bi₂Se₃ by over half.", "The gradients are those of the magnetic state, whose order, uneven filling of the orbitals or slight distortion can give a site a gradient or an asymmetry that the structure's symmetry forbids. Where it makes a site's atoms differ, the largest is given. An NQR line leaves out the hyperfine field of that order, which would split it.", "The remaining notes are on the crystal's structure and ground state.", "r²SCAN puts the magnetic metals Cr, Fe and Co too low in energy beside many of their compounds, so one that has been made can seem unstable, most of all where that element is among its competing phases.", "r²SCAN can give a metal moments that are too large, or that the real one lacks, and can choose the wrong order."], "caution": "Some of these results are doubtful; see the notes after them.", "values": {"sites": {"Hf1": {"Vzz_1e21_V_per_m2": -6.53, "asymmetry": 0.52, "isotope": "177Hf", "quadrupole_coupling_size_MHz": 532, "highest_NQR_line_MHz": 111}, "Hf2": {"Vzz_1e21_V_per_m2": 5.32, "asymmetry": 0.66, "isotope": "177Hf", "quadrupole_coupling_size_MHz": 433, "highest_NQR_line_MHz": 88.5}, "Fe1": {"Vzz_1e21_V_per_m2": 1.17, "asymmetry": 0.3}, "Fe2": {"Vzz_1e21_V_per_m2": 0.22, "asymmetry": 0.39}, "Fe3": {"Vzz_1e21_V_per_m2": 0.03}, "Cu": {"Vzz_1e21_V_per_m2": 0.37, "asymmetry": 0.92, "Vzz_axis": "along b", "isotope": "63Cu", "quadrupole_coupling_size_MHz": 1.97, "highest_NQR_line_MHz": 1.11}}}, "structure": {"cell": {"a": 4.481, "b": 6.247, "c": 13.44}, "sites": [["Hf", "4g", 0, 0.2454, 0], ["Hf", "8l", 0, 0.2518, 0.3313], ["Fe", "2b", 0, 0.5, 0.5], ["Fe", "4i", 0, 0, 0.1664], ["Fe", "4j", 0.5, 0, 0.3332], ["Cu", "2c", 0.5, 0.5, 0]], "relaxed_in": "r²SCAN", "starting_structure": "a calculated one from the Alexandria database"}, "ground_state": {"method": "r²SCAN", "program": "dft", "energy_above_hull_meV_per_atom": 78, "magnetic_order": "antiferromagnetic"}, "notes_on_the_results": {"notes": ["At Cu, a coarser mesh of k-points changes the gradient by 16%.", "By Löwdin's projections, Cu's d orbitals hold 9.64 electrons, and dxy + dx²−y² − (dxz + dyz)/2 − dz² is +0.02, with z along the axis of Vzz. These counts move charge from anions to cations, so they compare only between sites with like neighbours, and to about 0.03 electron. A positive imbalance makes Vzz more positive, but uneven p orbitals, which aren't counted, often outweigh it.", "At Hf1, Hf2, Fe1, Fe2 and Fe3, a coarser mesh of k-points may change the gradient by up to a quarter, or by 0.04 × 10²¹ V/m² where it is small.", "At Fe3 the asymmetry comes out as 0.98. Only Vzz is given as a value, and it shows only that the gradient is near zero, since in a metal so small a one may be mostly the k-mesh's noise.", "Where the asymmetry is near 1, Vzz's sign and axis say little."]}, "run_times": {"this_property": ["r²SCAN single point with electric field gradients, 2 runs (24 atoms, spin-polarised): 6.3 min (252 k-points) and 13 min (480 k-points) on 16 vCPUs (Intel Xeon).", "r²SCAN single point (24 atoms, 252 k-points, spin-polarised): 5.2 min on 16 vCPUs (Intel Xeon).", "Together these used 6.6 vCPU-hours."]}}